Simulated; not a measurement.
{"formula": "InGaNpCl6", "space_group": "P4_2nm", "property": "orbital make-up of the electronic states", "method": {"name": "r²SCAN+U (U = 1 eV on Np), with Löwdin's projections of the states", "program": "dft", "known_error": "We haven't tested it with a U on an f shell, and without a U another choice of orbitals often changes a share by 10 to 60% of itself, and typically moves a centre by 0.1 eV, or by 0.3 for an early metal's d and 0.7 for a metal's p."}, "notes": ["The DFT code projects the states on free atoms' orbitals, made orthogonal by Löwdin's method, and our own script averages over energy, so counts and shares are approximate.", "A shell's centre is the mean energy of the middle 80% of its filled states, over all its element's atoms, and its marks are the means around their 10% and 90% points. Its count includes its share of the bonds, so a formally empty shell has one too.", "Energies are from the valence-band top, and states are counted down to −12 eV, or −17 for In 5s, In 5p, Ga 4s, Ga 4p, Np 6d and Cl 3p. A shell may have gaps between its marks, so its centre is a mean and needn't be a level. Weight in a distant band can pull a mark far out, and the centre too.", "The U lowers the filled states of the shell that it acts on and raises the empty ones, so these figures depend on its size.", "In reality the 5f states of Np are much changed by spin–orbit coupling and by correlation, which are left out, so their figures are only a rough guide.", "The shares of the highest filled and the lowest empty state are means over any states that are degenerate with them. Those within 0.3 eV can differ, since a flatter band nearby can outweigh that state.", "The rest of the states lies in shells that aren't named, such as most elements' outer s, or in no orbital, as between the atoms. Most metals' empty p shells aren't projected on, so their neighbours' counts and shares take in part of that weight.", "The d shell of Np is wide enough to take in part of the neighbours' states, so its weight in the filled states can be too high.", "These states are calculated without spin–orbit coupling, which would split In 5p.", "The remaining notes are on the crystal's structure and ground state.", "The ground state's moments on neptunium are the spins alone, without the orbital moments that spin–orbit coupling brings. The real moments on neptunium, and their order, may be quite different, or they may vanish.", "r²SCAN+U can choose the wrong magnetic order, or give one to a crystal that really has none."], "caution": "The crystal's structure or ground state is in some doubt; see the notes after the results.", "values": {"filled_shells": {"In 5s": {"electrons_per_atom": 1.9, "centre_eV": -1.98, "lower_mark_eV": -4.6, "upper_mark_eV": -0.3}, "In 5p": {"electrons_per_atom": 0.7, "centre_eV": null, "lower_mark_eV": null, "upper_mark_eV": -2.3}, "Ga 4s": {"electrons_per_atom": 1.9, "centre_eV": -3.0, "lower_mark_eV": -5.1, "upper_mark_eV": -0.8}, "Ga 4p": {"electrons_per_atom": 0.7, "centre_eV": null, "lower_mark_eV": null, "upper_mark_eV": -2.1}, "Np 6d": {"electrons_per_atom": 2.1, "centre_eV": null, "lower_mark_eV": null, "upper_mark_eV": -2.4}, "Np 5f": {"electrons_per_atom": 3.8, "centre_eV": -1.92, "lower_mark_eV": -2.9, "upper_mark_eV": -1.2}, "Cl 3p": {"electrons_per_atom": 5.3, "centre_eV": -2.85, "lower_mark_eV": -4.1, "upper_mark_eV": -1.7}}, "shares_within_0.3_eV_of_the_valence_band_top_percent": {"Cl 3p": 40, "In 5s": 38, "Ga 4s": 11, "Np 5f": 6, "Np 6d": 2, "Ga 4p": 1, "the rest": 2}, "shares_within_0.3_eV_of_the_conduction_band_bottom_percent": {"Np 5f": 84, "Cl 3p": 13, "Ga 4p": 1, "In 5s": 1, "the rest": 2}, "shares_of_the_highest_filled_state_percent": {"Cl 3p": 43, "In 5s": 32, "Ga 4s": 15, "Np 5f": 8, "Ga 4p": 1, "the rest": 1}, "shares_of_the_lowest_empty_state_percent": {"Np 5f": 86, "Cl 3p": 11, "Ga 4p": 1, "the rest": 2}}, "structure": {"cell": {"a": 6.948, "c": 12.878}, "sites": [["In", "2a", 0, 0, 0], ["Ga", "2a", 0, 0, 0.3338], ["Np", "2a", 0, 0, 0.6614], ["Cl", "4c", 0.1776, 0.1776, 0.5066], ["Cl", "4c", 0.1873, 0.1873, 0.8069], ["Cl", "4c", 0.2356, 0.2356, 0.1655]], "relaxed_in": "r²SCAN+U (U = 1 eV on Np)", "starting_structure": "a calculated one from the Alexandria database"}, "ground_state": {"method": "r²SCAN+U", "program": "dft", "energy_above_hull_meV_per_atom": 192, "magnetic_order": "antiferromagnetic", "kind_of_order_is_decided_in_this_method": false}, "notes_on_the_results": {"notes": ["Part of In 5p lies far down, among the s bands, which pull its lower mark down to −14.9 eV, and can pull its centre too, which comes out at −5.24 eV, so neither is given as a value.", "Part of Ga 4p lies far down, among the s bands, which pull its lower mark down to −15.0 eV, and can pull its centre too, which comes out at −5.08 eV, so neither is given as a value.", "Part of Np 6d lies far down, among the s bands, which pull its lower mark down to −15.1 eV, and can pull its centre too, which comes out at −5.58 eV, so neither is given as a value.", "The remaining notes are on the crystal's structure and ground state.", "The magnetic order is undecided, since the lowest states are too close to rank with confidence.", "The gap depends on the order: in r²SCAN+U and on the same k-points, another state, with a net moment of 3.0 μB per formula unit, has a gap that is 0.15 eV narrower.", "The electrons with a U may settle in several states, and this is the lowest that a search found in this cell."]}, "run_times": {"this_property": ["r²SCAN+U single point with density of states (36 atoms, 3×3×3 k-mesh, 6×6×6 k-mesh for the density of states, spin-polarised): 7.1 min on 16 vCPUs (Intel Xeon)."]}}